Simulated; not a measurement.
{"material": "amorphous Zn₄₂Sn₃₁Zr₂₂In₅ oxide", "nominal_atomic_percent": {"In": 1.96, "O": 60.86, "Sn": 12.13, "Zn": 16.44, "Zr": 8.61}, "how_its_cells_were_made": "The learned potential PET-MAD-S 1.6 cooled 6 melts of about 99 atoms (starting temperature 3500 to 4000 K) at 77 to 88 K/ps, with its pressure corrected to DFT's, to 45% of their starting temperature, and then to 300 K in a few ps. VASP, in r²SCAN+rVV10 without spin, then relaxed each glass's atoms and volume at 0 K. Springs kept the hot anions from pairing. So fast a quench leaves more disorder than a real glass has, and the composition may really crystallise or unmix.", "cell": "Number 1 of 6. One cell's values scatter about the glass's.", "atoms_in_the_cell": {"In": 2, "O": 62, "Sn": 12, "Zn": 17, "Zr": 9}, "structure": {"method": "A learned potential's quench, last relaxed in r²SCAN+rVV10 by our DFT code.", "cubic_cell_side_angstrom": 10.719, "positions_angstrom": {"In": [[6.31, 1.48, 5.57], [3.97, 5.03, 9.91]], "O": [[8.99, 7.56, 9.64], [7.47, 5.0, 0.16], [10.71, 3.46, 5.18], [2.29, 9.48, 0.41], [3.49, 6.68, 0.6], [1.82, 7.76, 5.85], [4.64, 0.78, 6.61], [8.26, 5.5, 5.35], [7.38, 9.98, 9.82], [2.62, 3.54, 10.49], [4.26, 8.44, 8.93], [9.76, 0.06, 8.64], [1.26, 9.05, 8.7], [4.89, 3.99, 1.16], [6.25, 1.78, 0.86], [8.08, 2.78, 5.95], [3.76, 6.0, 6.69], [2.22, 4.17, 2.44], [10.39, 9.67, 3.77], [5.48, 5.81, 8.77], [4.74, 3.09, 9.07], [7.9, 8.32, 4.6], [1.86, 0.04, 6.05], [8.83, 7.44, 1.89], [6.53, 7.68, 0.17], [7.88, 10.28, 1.81], [5.9, 2.68, 3.54], [2.13, 5.28, 5.05], [4.38, 8.58, 5.77], [5.78, 6.52, 5.39], [3.83, 1.52, 2.06], [10.48, 1.81, 2.79], [0.62, 1.69, 10.63], [10.37, 6.64, 4.44], [0.87, 7.02, 0.14], [7.66, 2.2, 8.79], [8.6, 2.62, 0.73], [6.79, 5.57, 2.8], [10.15, 9.81, 0.54], [1.85, 1.38, 8.24], [2.18, 7.24, 2.94], [10.59, 4.33, 10.1], [5.42, 10.58, 4.26], [7.89, 0.82, 4.03], [10.1, 0.97, 5.74], [7.97, 4.85, 8.26], [8.33, 3.84, 3.28], [2.35, 6.16, 8.82], [4.46, 4.86, 4.06], [5.13, 9.8, 1.45], [2.72, 9.84, 3.6], [9.71, 8.86, 6.61], [4.77, 7.71, 3.12], [5.59, 3.53, 6.28], [2.9, 2.47, 4.92], [10.58, 5.04, 2.18], [7.66, 0.02, 6.63], [4.24, 0.5, 9.89], [2.0, 3.82, 7.34], [7.06, 7.73, 7.77], [10.39, 6.02, 7.47], [10.36, 2.83, 7.72]], "Sn": [[0.66, 10.57, 9.87], [1.15, 3.06, 9.18], [8.9, 9.97, 5.06], [8.92, 1.43, 7.45], [9.27, 2.35, 4.27], [4.29, 2.19, 0.2], [8.37, 8.77, 0.52], [3.83, 3.19, 3.14], [2.49, 7.91, 9.83], [3.64, 10.39, 5.27], [1.68, 5.87, 1.52], [7.31, 6.42, 9.41]], "Zn": [[0.8, 8.17, 4.09], [0.9, 9.25, 6.81], [8.39, 9.23, 8.17], [6.06, 8.4, 4.48], [5.84, 6.85, 1.73], [5.42, 9.62, 10.12], [10.05, 0.02, 2.21], [6.35, 3.66, 8.11], [10.46, 6.24, 9.48], [8.72, 3.72, 9.75], [10.47, 3.03, 1.26], [0.84, 4.54, 3.88], [3.69, 3.95, 6.2], [9.06, 7.13, 6.02], [3.86, 1.32, 8.22], [7.78, 1.06, 10.44], [9.3, 4.45, 6.77]], "Zr": [[6.22, 0.47, 2.46], [6.51, 4.7, 4.76], [3.64, 6.68, 4.66], [5.12, 7.39, 7.37], [7.01, 3.71, 1.59], [3.39, 8.96, 2.05], [1.27, 2.02, 6.21], [1.59, 5.97, 6.88], [8.99, 6.04, 3.17]]}}, "density": {"method": "The volume that VASP's r²SCAN+rVV10 gave after the learned potential's quench.", "known_error": "It was 4% from the measured density (root mean square) in 45 oxide glasses and dense films.", "g_per_cm3": 6.17}, "thermal_conductivity": {"method": "Calculated by the harmonic theory of Allen and Feldman, in r²SCAN+rVV10 without spin, by our plane-wave PAW DFT code. That relaxed the cell's atoms again at its volume, to 0.003 eV/Å, and found its force constants by perturbation theory, at 500 eV and Γ. They were interpolated to 4×4×4 wavevectors, with the long-ranged forces of the Born charges. A mode's diffusivity sums its couplings to the others by the heat flux, and we gave that sum's delta function a Gaussian's standard deviation of 1 meV, which is four spacings of the lower half of the modes. The modes have Bose–Einstein statistics, and the structure is frozen at every temperature. Anharmonicity, the long free paths of sound waves, any electrons' heat and a film's interfaces are left out.", "known_error": "It usually reads low, and it failed its check on films. For about 55 bulk oxide glasses at room temperature, it gave a median 0.8 of the measured value, and 0.65 to 1.1 for eight in ten. About a quarter of those were measured as diffusivities, which we multiplied by our own heat capacities. For 19 oxide and nitride films the median was 0.8 too, but that range was 0.5 to 1.6, and it predicted the changes between one laboratory's films no better than assuming none. In–Zn and In–Ga–Zn oxides read 0.45 to 0.75, and no oxide of Hf or Zr could be checked. Other temperatures are nearly unchecked, and the cold values can be much lower still, as Si₃N₄'s was at 100 K.", "at_300_k_w_per_m_k": 0.874, "along_x_y_and_z_at_300_k_w_per_m_k": [0.856, 0.852, 0.913], "by_temperature_w_per_m_k": {"100 K": 0.461, "150 K": 0.626, "200 K": 0.741, "250 K": 0.819, "300 K": 0.874, "400 K": 0.94, "500 K": 0.976, "600 K": 0.997}}, "dielectric_response": {"method": "Perturbation theory in r²SCAN+rVV10 by our DFT code, on a shifted 2×2×2 mesh, with the ions' part from the harmonic modes at Γ. One soft mode can dominate that part in a cell.", "known_error": "These weren't themselves checked against measurements. In 356 oxide cells both constants were a median 2% above those of a method in VASP, whose static constant erred by about 25% against measured oxides. That one was 1.6 to 1.8 times too high for five of nine films with much La or Zr, and only 0.4 to 0.6 of the four highest measured constants, those of Nb₂O₅, SrTa₂O₆, LaLuO₃ and a bismuth borate.", "electronic_dielectric_constant": 4.34, "static_dielectric_constant": 19.7, "mean_born_charges_e": {"In": 3.36, "O": -2.23, "Sn": 4.08, "Zn": 2.26, "Zr": 4.9}}, "run_times": ["r²SCAN+rVV10 relaxation, perturbation theory with a field and Allen–Feldman sums in our DFT code (102 atoms): 636 s on 16 vCPUs (AMD EPYC)."]}